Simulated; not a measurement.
{"material": "amorphous SiO₂/largely crystalline HfO₂ with an oxide layer of Eu, at 3.6×10¹⁴ cations/cm²", "family": "thinner and thicker dipole layers between amorphous silica and largely crystalline hafnia", "design": {"dopant": "Eu", "codopant": null, "share": 50, "cations": 4}, "added_cations_1e14_per_cm2": {"Eu": 3.63}, "method": "Learned potentials made this structure. NEP89 quenched the two films, and PET-MAD relaxed them, and then, with every mass set to 25 u, melted the middle of the stack at 5000 K, held it at 3200 K for 4.5 ps, cooled it to 1400 K in 9 ps and then to 100 K, and relaxed it. r²SCAN in VASP at 420 eV (PAW, Γ point, dipole correction) then relaxed it for up to 12 steps, towards 0.12 eV/Å. Atoms tagged 0 stayed where the potentials put them, and those tagged 2 moved as one body. A threshold shift is the vacuum step of a blank, which is the same stack with a layer of HfO₂, less this stack's. The learned potential is poor for open 4f shells, so it melted Y in place of Eu, and only the DFT relaxation tells the two apart. There Eu is trivalent, with its 4f electrons held in the core, so their levels are left out of the gap. Our DFT code has no PAW file of Eu, Gd or Yb with 4f in the core, so VASP calculated these cells. The undoped ones are our DFT code's. The blank's layer has as many cations as this one. What HSE06 adds to the blank is taken from a blank with eight. No cell was tested for whether bonds still join the silica to the hafnia.", "check_against_measurements": "At this dose the method failed its check. With La, Al and Y, mean shifts from the blank were 0.165 V off, where predicting no shift gives 0.166, though the three came out in the measured order. From the stack with no layer, which wasn't the check's zero, they were 0.05 V off. The measured values were interpolated or scaled from other doses, and the other elements and quantities are unchecked at this one. No measured shift was compared for Eu.", "limits": "There is no silicon channel, gate metal or fixed charge, and the layer was put at the interface by hand. The potentials have no explicit long-range electrostatics. PET-MAD's energies favour large dipoles more than r²SCAN's do, so it probably exaggerates differences between layers. The slab's free faces can set its gap. The melt's height is fixed by an assumed volume for each oxide, which the added thickness mostly repeats.", "note": "This is one small glass. Its step scatters from glass to glass by 0.6 to 1.2 V, depending on the layer, so only the mean of many is a prediction. A state's shares are of its weight inside VASP's PAW spheres, and another division would give other shares.", "zero_of_the_shifts": "The blank only adds HfO₂ to HfO₂, which should shift nothing, yet its vacuum step lies 0.21 ± 0.05 V from that of the stack with no layer, for an unknown cause. So the zero of these shifts is unsure by about that much, and those from the blank were mostly more negative than the measured ones.", "threshold_shift_of_all_cells_V": {"mean": -0.26, "standard_error": 0.078, "cells": 127, "mean_from_the_stack_with_no_layer": -0.049}, "r2SCAN": {"vacuum_step_hafnia_less_silica_eV": -1.256, "slab_gap_eV": 3.869, "highest_filled_state_shares": {"O": 0.98, "Si": 0.02, "Hf": 0.0, "Eu": 0.0}, "lowest_empty_state_shares": {"O": 0.15, "Si": 0.0, "Hf": 0.85, "Eu": 0.0}, "threshold_shift_V": 0.563, "largest_force_left_eV_per_angstrom": 0.119, "dopants": {"Eu": {"effective_coordination_number": 5.51, "oxygen_bond_angstrom": 2.279, "share_of_its_oxygens_on_Si": 0.21, "share_of_its_oxygens_on_Hf": 0.84}}, "Si_O_Si_bridges": 42, "oxygens_on_one_Si": 11, "O_O_bonds": 0}, "structure_from_the_learned_potentials": {"cell_angstrom": [10.5, 10.5, 28.0], "elements": "O Si O O Si O O O O O O O Si Si O O Si Si O O Si O O O O O O Si Si O Si Si O Si Si Si O Si O O O Si Si O O O O O Si Si O O Si Si O O O O O O Si O O O O Si O O O O Si O O O O Hf O O Hf O O O O O O O Hf O O O O O O Hf O O O O Hf O O O Hf Hf O O Hf Hf O O O O O O O O Hf O Hf O Hf Hf O Hf O Hf O Hf O Hf Hf O Hf O O Hf O Hf Hf O O Hf O Hf Eu Eu Eu O O Eu O O O O", "tags": "1110101000100111000001001001111110110001010111110001001000010100101100101222221122111122212121221122121111222111111212221222212121112121222112111111111111", "positions_angstrom": [[1.667, 2.818, 12.886], [1.886, 7.134, 11.922], [10.016, 0.919, 14.949], [10.174, 3.996, 5.398], [6.281, 1.323, 13.382], [6.128, 1.006, 5.876], [5.386, 1.463, 10.155], [4.032, 7.667, 8.499], [0.287, 7.834, 7.714], [8.171, 8.088, 8.063], [5.335, 0.295, 12.539], [9.475, 1.37, 5.789], [5.433, 10.312, 6.77], [3.416, 3.818, 9.675], [9.59, 8.683, 10.104], [0.288, 7.229, 11.881], [9.619, 8.668, 8.463], [2.504, 10.096, 7.031], [2.319, 4.42, 5.776], [2.261, 8.677, 6.229], [0.765, 8.012, 6.169], [6.778, 6.873, 10.089], [1.303, 0.606, 6.658], [10.314, 9.224, 5.558], [8.174, 7.302, 12.126], [5.412, 8.695, 6.452], [7.575, 3.194, 5.7], [1.374, 4.39, 13.045], [4.559, 0.462, 11.133], [4.668, 4.099, 10.661], [7.194, 6.174, 11.488], [9.438, 4.083, 11.434], [10.165, 4.149, 9.996], [4.936, 7.294, 7.195], [5.201, 4.096, 12.272], [1.844, 1.305, 12.331], [6.409, 2.52, 8.002], [6.594, 1.3, 9.063], [6.242, 6.45, 7.642], [2.101, 3.224, 10.137], [8.523, 5.543, 8.622], [9.492, 8.107, 11.644], [10.264, 0.127, 6.443], [7.966, 1.018, 9.843], [1.515, 4.863, 14.59], [0.552, 0.819, 11.5], [8.052, 4.859, 11.244], [5.923, 5.619, 12.321], [9.132, 2.937, 6.106], [0.816, 5.0, 6.03], [6.099, 10.469, 8.253], [2.437, 7.769, 10.534], [6.217, 2.586, 6.377], [9.75, 4.507, 8.495], [2.241, 5.549, 12.163], [9.269, 3.171, 7.71], [0.504, 5.069, 7.628], [4.152, 6.164, 6.318], [0.719, 6.55, 5.466], [3.145, 1.141, 11.391], [3.755, 4.588, 6.549], [4.094, 4.153, 13.394], [2.544, 9.824, 8.624], [3.454, 4.271, 8.113], [10.34, 4.701, 12.61], [7.463, 6.754, 8.635], [6.159, 2.802, 12.649], [9.046, 2.634, 11.93], [3.888, 0.28, 6.629], [4.923, 3.544, 6.05], [3.334, 8.698, 9.537], [9.679, 10.195, 7.905], [5.795, 5.803, 15.304], [2.842, 2.746, 20.582], [0.116, 2.738, 20.777], [4.246, 7.988, 21.072], [2.874, 0.989, 22.533], [8.126, 0.99, 22.534], [10.212, 8.002, 16.995], [8.938, 9.762, 16.781], [0.11, 6.234, 20.781], [8.12, 4.489, 22.548], [0.975, 9.249, 17.94], [1.772, 1.253, 18.251], [4.478, 2.786, 16.921], [6.915, 1.293, 17.919], [9.493, 4.485, 21.073], [2.87, 4.486, 22.543], [0.435, 0.983, 22.592], [7.49, 8.53, 14.933], [2.834, 6.232, 20.585], [1.092, 6.641, 17.055], [8.083, 6.232, 20.587], [5.295, 4.766, 16.975], [8.093, 2.748, 20.587], [0.117, 9.733, 20.773], [9.231, 0.908, 18.935], [8.901, 8.006, 18.788], [1.584, 2.737, 22.165], [8.123, 7.986, 22.538], [6.21, 6.655, 17.706], [5.682, 7.992, 22.602], [7.995, 6.055, 18.43], [2.452, 9.274, 14.755], [9.489, 9.438, 12.554], [9.576, 2.841, 16.95], [4.246, 4.489, 21.072], [6.835, 2.74, 22.169], [5.363, 9.737, 20.781], [4.23, 0.893, 18.863], [4.214, 8.153, 15.116], [7.791, 0.671, 13.202], [1.666, 4.08, 17.954], [9.045, 6.262, 16.752], [6.123, 9.452, 17.298], [0.432, 7.986, 22.597], [3.036, 2.782, 18.45], [5.686, 0.989, 22.595], [9.498, 7.984, 21.069], [5.679, 4.489, 22.601], [8.996, 9.873, 14.518], [4.252, 0.991, 21.068], [2.871, 7.986, 22.54], [6.83, 6.238, 22.173], [5.367, 2.741, 20.78], [5.225, 0.85, 16.802], [5.359, 6.24, 20.786], [7.783, 9.931, 18.405], [2.84, 9.736, 20.584], [8.307, 2.783, 18.435], [6.008, 7.773, 15.927], [4.21, 4.524, 18.936], [1.583, 9.733, 22.165], [7.01, 4.218, 17.942], [8.092, 9.736, 20.585], [2.802, 9.862, 18.439], [0.429, 4.484, 22.599], [9.503, 0.985, 21.067], [6.833, 9.738, 22.167], [9.308, 4.547, 19.007], [3.714, 8.111, 18.889], [1.579, 6.233, 22.169], [0.435, 8.824, 15.203], [9.083, 0.802, 11.49], [3.624, 5.981, 14.399], [2.694, 6.188, 18.381], [0.05, 0.868, 17.014], [4.385, 9.489, 10.472], [2.485, 7.832, 13.258], [0.253, 4.684, 16.453], [3.367, 10.268, 16.445], [3.575, 5.611, 16.531], [5.896, 1.197, 14.958], [2.184, 0.295, 13.608]]}, "structure_after_r2SCAN": {"cell_angstrom": [10.5, 10.5, 28.0], "elements": "O Si O O Si O O O O O O O Si Si O O Si Si O O Si O O O O O O Si Si O Si Si O Si Si Si O Si O O O Si Si O O O O O Si Si O O Si Si O O O O O O Si O O O O Si O O O O Si O O O O Hf O O Hf O O O O O O O Hf O O O O O O Hf O O O O Hf O O O Hf Hf O O Hf Hf O O O O O O O O Hf O Hf O Hf Hf O Hf O Hf O Hf O Hf Hf O Hf O O Hf O Hf Hf O O Hf O Hf Eu Eu Eu O O Eu O O O O", "tags": "1110101000100111000001001001111110110001010111110001001000010100101100101222221122111122212121221122121111222111111212221222212121112121222112111111111111", "positions_angstrom": [[1.89, 2.973, 12.919], [1.818, 7.348, 11.93], [9.892, 1.43, 14.65], [10.174, 3.996, 5.398], [6.228, 1.52, 13.296], [6.128, 1.006, 5.876], [5.418, 1.481, 10.165], [4.032, 7.667, 8.499], [0.287, 7.834, 7.714], [8.171, 8.088, 8.063], [5.195, 0.471, 12.579], [9.475, 1.37, 5.789], [5.433, 10.312, 6.77], [3.429, 3.992, 9.698], [9.626, 8.702, 10.087], [0.21, 7.387, 12.004], [9.619, 8.668, 8.463], [2.504, 10.096, 7.031], [2.319, 4.42, 5.776], [2.261, 8.677, 6.229], [0.765, 8.012, 6.169], [6.786, 6.963, 10.077], [1.303, 0.606, 6.658], [10.314, 9.224, 5.558], [8.061, 7.68, 12.149], [5.412, 8.695, 6.452], [7.575, 3.194, 5.7], [1.604, 4.552, 12.987], [4.521, 0.522, 11.109], [4.751, 4.262, 10.584], [7.239, 6.422, 11.527], [9.515, 4.249, 11.472], [10.152, 4.152, 9.994], [4.936, 7.294, 7.195], [5.221, 4.276, 12.201], [1.876, 1.526, 12.221], [6.409, 2.52, 8.002], [6.594, 1.3, 9.063], [6.242, 6.45, 7.642], [2.115, 3.536, 10.296], [8.523, 5.543, 8.622], [9.468, 8.33, 11.666], [10.264, 0.127, 6.443], [7.996, 1.085, 9.806], [1.711, 5.117, 14.506], [0.526, 1.186, 11.418], [8.294, 5.264, 11.36], [5.97, 5.782, 12.304], [9.132, 2.937, 6.106], [0.816, 5.0, 6.03], [6.099, 10.469, 8.253], [2.336, 7.925, 10.512], [6.217, 2.586, 6.377], [9.75, 4.507, 8.495], [2.319, 5.803, 12.093], [9.269, 3.171, 7.71], [0.504, 5.069, 7.628], [4.152, 6.164, 6.318], [0.719, 6.55, 5.466], [3.095, 1.217, 11.206], [3.755, 4.588, 6.549], [4.094, 4.367, 13.299], [2.544, 9.824, 8.624], [3.454, 4.271, 8.113], [10.539, 4.745, 12.589], [7.463, 6.754, 8.635], [6.146, 2.977, 12.547], [8.874, 2.881, 11.946], [3.888, 0.28, 6.629], [4.923, 3.544, 6.05], [3.343, 8.73, 9.532], [9.679, 10.195, 7.905], [5.907, 6.281, 15.23], [2.824, 3.368, 20.419], [0.098, 3.36, 20.613], [4.228, 8.61, 20.909], [2.856, 1.611, 22.37], [8.108, 1.612, 22.37], [10.215, 8.565, 16.893], [8.963, 10.32, 16.636], [0.092, 6.857, 20.618], [8.102, 5.111, 22.384], [1.007, 9.742, 17.86], [1.808, 1.832, 18.062], [4.504, 3.33, 16.8], [6.935, 1.866, 17.776], [9.475, 5.107, 20.909], [2.852, 5.109, 22.379], [0.417, 1.605, 22.428], [7.531, 8.953, 14.88], [2.816, 6.854, 20.422], [1.14, 7.257, 16.696], [8.065, 6.854, 20.423], [5.326, 5.284, 16.901], [8.075, 3.37, 20.423], [0.099, 10.355, 20.61], [9.253, 1.509, 18.773], [8.907, 8.602, 18.662], [1.566, 3.359, 22.001], [8.105, 8.608, 22.374], [6.2, 7.195, 17.628], [5.664, 8.614, 22.439], [7.997, 6.628, 18.31], [2.474, 9.591, 14.699], [9.548, 9.723, 12.475], [9.541, 3.407, 16.768], [4.228, 5.111, 20.908], [6.817, 3.363, 22.006], [5.345, 10.359, 20.617], [4.233, 1.489, 18.724], [4.282, 8.62, 14.979], [7.699, 0.833, 13.05], [1.674, 4.661, 17.756], [9.044, 6.865, 16.649], [6.171, 10.003, 17.184], [0.414, 8.608, 22.434], [3.03, 3.379, 18.294], [5.668, 1.611, 22.431], [9.48, 8.606, 20.906], [5.661, 5.111, 22.438], [9.012, 10.266, 14.413], [4.234, 1.613, 20.905], [2.853, 8.608, 22.376], [6.812, 6.86, 22.009], [5.349, 3.364, 20.616], [5.23, 1.37, 16.728], [5.341, 6.862, 20.622], [7.818, 10.526, 18.262], [2.822, 10.358, 20.42], [8.329, 3.358, 18.289], [6.029, 8.268, 15.858], [4.206, 5.108, 18.788], [1.565, 10.355, 22.001], [7.031, 4.793, 17.854], [8.074, 10.358, 20.422], [2.797, 10.452, 18.308], [0.411, 5.106, 22.435], [9.485, 1.607, 20.904], [6.815, 10.36, 22.003], [9.316, 5.134, 18.858], [3.772, 8.745, 18.764], [1.561, 6.855, 22.005], [0.401, 9.362, 15.102], [9.081, 1.072, 11.459], [3.786, 6.359, 14.206], [2.678, 6.83, 18.184], [0.083, 1.461, 16.731], [4.394, 9.52, 10.486], [2.43, 8.113, 13.229], [0.24, 5.253, 16.202], [3.383, 10.735, 16.329], [3.65, 6.163, 16.381], [5.905, 1.549, 14.882], [2.189, 0.504, 13.487]]}, "run_times": ["melt and quench of 2 cells with the learned potential PET-MAD, 64 runs (154 atoms): 1,886 to 5,614 s each on 4 vCPUs (AMD EPYC, Intel Xeon).", "r²SCAN relaxation in VASP, 127 runs (154 atoms): 874 to 3,984 s each on 16 vCPUs (AMD EPYC, Intel Xeon).", "HSE06 single point in VASP, 4 runs (154 atoms): 1,485 to 1,872 s each on 16 vCPUs (AMD EPYC, Intel Xeon)."]}